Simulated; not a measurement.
{"formula": "La2Mn2GeSi", "space_group": "P4mm", "property": "relaxed structure and formation energy", "method": {"name": "r²SCAN", "program": "dft", "known_error": "On magnetic metals in our tests, it missed measured formation enthalpies by 0.08 eV per atom and volumes by 2% on average. Its competing phases and elements may have used any of our builds. Put on one zero, their energies agreed within 0.13 meV per atom in nine of ten, but about one magnetic run in fifty ended in another state."}, "notes": ["A learned potential took the relaxation's first steps, and DFT finished it. No distortion of lower symmetry was looked for, except any that an order of spins or orbitals brings, so the crystal may be unstable against one.", "The hull is built from a list of measured and predicted phases of these elements, in the same method. Most of those were relaxed by a learned potential and then loosely by DFT, which in a few left the potential's cell as it was.", "In our tests the cohesive energies of 22 transition metals missed by 0.4 eV per atom on average, and a compound carries its elements' errors in proportion.", "The states at the Fermi level are averaged over about 0.1 eV.", "A label such as La1 counts that element's sites, in the structure's order.", "Our list of phases has no other structure of this formula, so none was compared.", "r²SCAN can give a metal moments that are too large, or that the real one lacks, and can choose the wrong order.", "r²SCAN's large moments on Mn made several metals' volumes over 5% too large in our tests."], "values": {"formation_energy_eV_per_atom": -0.644, "energy_above_hull_meV_per_atom": 12, "cohesive_energy_eV_per_atom": 4.46, "band_gap_eV": 0.0, "states_at_fermi_level_per_eV_per_atom": 0.31, "unenhanced_sommerfeld_coefficient_mJ_per_K2_per_mol_of_atoms": 0.73, "density_g_per_cm3": 6.01, "volume_Å3_per_atom": 22.49, "magnetic_order": "antiferromagnetic", "kind_of_order_is_decided_in_this_method": true, "net_moment_μB_per_formula_unit": 0.0, "dimensions_of_bonding": 3, "is_polar": true, "nearest_neighbours_Å": {"Mn–Si": 2.58, "Mn–Ge": 2.63, "La–Si": 3.17, "La–Ge": 3.18}, "neighbours": {"La1": "4 Si at 3.17 Å, 4 Mn at 3.27 Å, 1 Ge at 3.45 Å and 4 La at 3.84 Å [1 more Ge at 4.04 Å]", "La2": "4 Ge at 3.18 Å, 4 Mn at 3.36 Å, 1 Si at 3.42 Å and 4 La at 3.84 Å [1 more Si at 4.08 Å]", "Mn": "2 Si at 2.58 Å, 2 Ge at 2.63 Å, 4 Mn at 3.00 Å and 4 La (2 at 3.27 and 2 at 3.36 Å)", "Ge": "4 Mn at 2.63 Å and 5 La (4 at 3.18 and 1 at 3.45 Å) [1 more La at 4.04 Å]", "Si": "4 Mn at 2.58 Å and 5 La (4 at 3.17 and 1 at 3.42 Å) [1 more La at 4.08 Å]"}, "lowest_mixture_of_other_formulas": [{"formula": "La4Ge3", "space_group": "I-43d", "share_of_atoms": 0.389, "formation_energy_eV_per_atom": -0.974, "structure_is_by_analogy": true}, {"formula": "LaMn2Si2", "space_group": "I4/mmm", "share_of_atoms": 0.278, "formation_energy_eV_per_atom": -0.631, "structure_is_from": "the Materials Project"}, {"formula": "LaMnSi", "space_group": "P4/nmm", "share_of_atoms": 0.167, "formation_energy_eV_per_atom": -0.609, "structure_is_from": "the Materials Project"}, {"formula": "Mn", "share_of_atoms": 0.167}], "energy_above_that_mixture_meV_per_atom": 12}, "structure": {"cell": {"a": 4.243, "c": 7.495}, "sites": [["La", "1a", 0, 0, 0], ["La", "1b", 0.5, 0.5, 0.3194], ["Mn", "2c", 0.5, 0, 0.6672], ["Ge", "1a", 0, 0, 0.4605], ["Si", "1b", 0.5, 0.5, 0.8632]], "relaxed_in": "r²SCAN", "before_relaxation": {"source": "a calculated one from the Open Quantum Materials Database", "space_group": "P4mm", "cell": {"a": 4.084, "c": 7.483}, "sites": [["La", "1a", 0, 0, 0], ["La", "1b", 0.5, 0.5, 0.357], ["Mn", "2c", 0.5, 0, 0.6836], ["Ge", "1a", 0, 0, 0.4916], ["Si", "1b", 0.5, 0.5, 0.8603]]}}, "notes_on_the_results": {"notes": ["The formation energy is relative to double hcp La, antiferromagnetic δ-Mn (lower in r²SCAN than its usual form), diamond Ge and diamond Si."]}, "run_times": {"relaxation_and_ground_state": ["The learned potential PET-OMat, first guess at the structure, which DFT may not use (6 atoms): 9 s on 4 vCPUs (AMD EPYC).", "r²SCAN single point, 15 runs (spin-polarised): from 14 s (6 atoms, 64 k-points) to 78 s (6 atoms, 648 k-points) on 4 vCPUs, summing to 7.4 min.", "r²SCAN single point, 6 runs (spin-polarised): from 11 s (24 atoms, 64 k-points, light settings) to 1.9 min (24 atoms, 162 k-points) on 16 vCPUs, summing to 3.4 min.", "r²SCAN relaxation, 6 runs (spin-polarised): from 7 s (6 atoms, 294 k-points, 2 steps) to 58 s (24 atoms, 72 k-points, 6 steps) on 16 vCPUs, summing to 2.6 min.", "r²SCAN single point with band energies (12 atoms, 324 k-points, bands at 102 k-points, spin-polarised): 52 s on 16 vCPUs (Intel Xeon).", "Together these used 2.3 vCPU-hours."]}}